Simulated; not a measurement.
{"formula": "NiRu3Sb8", "space_group": "P2/m", "property": "magnetic ground state among collinear orders", "method": {"name": "r²SCAN", "program": "dft", "known_error": "On metals with no moment on V to Ni or in an f shell in our tests, it told rightly whether a magnet has a net moment or is an antiferromagnet in 4 of 7, gave moments to 7 of 18 that have no magnetic order, and made weak magnets' moments several times too large. Its competing phases and elements may have used any of our builds. Put on one zero, their energies agreed within 0.13 meV per atom in nine of ten, but about one magnetic run in fifty ended in another state."}, "notes": ["The moments are spins alone, and a site's is that within a sphere whose radius is about 0.4 of its atom's shortest bond.", "A label such as Ru1 counts that element's sites, in the structure's order.", "The values with spin–orbit coupling rest on a further run, with no atom moved and the spins started along c. All the others leave it out.", "The polarisation is averaged over about 0.1 eV."], "caution": "Some of these results are doubtful; see the notes after them.", "values": {"magnetic_order": "ferromagnetic", "kind_of_order_is_decided_in_this_method": false, "net_moment_μB_per_formula_unit": 0.61, "magnetisation_T": 0.028, "site_moments_μB": {"Ni": 0.04, "Ru1": 0.05, "Ru2": 0.26}, "spin_polarisation_at_fermi_level_percent": 44, "with_spin_orbit": {"sizes_of_spin_moments_μB": {"Ru": {"from": 0.06, "to": 0.24}}, "net_spin_moment_μB_per_formula_unit": 0.57}, "without_it_on_the_same_k_points": {"sizes_of_spin_moments_μB": {"Ru": {"from": 0.06, "to": 0.25}}, "net_spin_moment_μB_per_formula_unit": 0.58}, "list_of_orders": [{"order": "parallel spins", "energy_meV_per_magnetic_atom": 0}, {"order": "spins opposed in all of the Ru2–Ru2 pairs at 5.88 Å, none at 6.52 Å and all at 6.74 Å", "energy_meV_per_magnetic_atom": 0.3}, {"order": "spins opposed in all of the Ru2–Ru2 pairs at 5.88 Å, all at 6.52 Å and all at 6.74 Å", "energy_meV_per_magnetic_atom": 1.4}, {"order": "spins opposed in none of the Ru2–Ru2 pairs at 5.88 Å, all at 6.52 Å and none at 6.74 Å", "energy_meV_per_magnetic_atom": 1.7}]}, "structure": {"cell": {"a": 5.875, "b": 3.302, "c": 13.268, "beta": 90.06}, "sites": [["Ni", "1a", 0, 0, 0], ["Ru", "1c", 0, 0, 0.5], ["Ru", "2n", 0.4975, 0.5, 0.2458], ["Sb", "2m", 0.1837, 0, 0.8218], ["Sb", "2m", 0.1875, 0, 0.3199], ["Sb", "2n", 0.3049, 0.5, 0.0674], ["Sb", "2n", 0.3158, 0.5, 0.5719]], "relaxed_in": "r²SCAN", "starting_structure": "a calculated one, made by putting other elements into a structure from the Materials Project or the Crystallography Open Database and relaxing it with the learned potential PET-OMat"}, "ground_state": {"method": "r²SCAN", "program": "dft", "energy_above_hull_meV_per_atom": 25}, "notes_on_the_results": {"notes": ["By their coarse meshes of k-points, the list's energies can be several meV off.", "The magnetic order is undecided, since the lowest states are too close to rank with confidence. One of them has opposed spins and no net moment, and the values are for another. DFT often gives a metal weak moments that the real one lacks, so this one's may not be real.", "This is the lowest state found from 19 collinear starts. The list's distances and energies, per magnetic atom, are from rougher runs with fewer k-points, on the structure relaxed from parallel spins. With the full k-points, and relaxed only where that promised a gain, the best other state (spins opposed in all of the pairs at 5.88 Å, all at 6.52 Å and all at 6.74 Å) lies 3.3 meV per magnetic atom higher. The list leaves out further states, from +1.8 up. The atoms that count as magnetic here are 2/3 of the Ru."]}}